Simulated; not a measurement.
{"formula": "YCoO3", "space_group": "Pnma", "property": "point defect", "of": {"defect": "Y on Co's site"}, "method": {"name": "r²SCAN supercell at one k-point, searched from several starting structures in PBEsol, corrected for its size, and set against HSE06's band edges", "program": "VASP 6.6.1, with our DFT code for the band edges and the permittivity, and pydefect 0.10.1 for the correction"}, "notes": ["Charges from +2 to −2 were calculated, in a supercell of 80 atoms whose images lie 10.3 Å apart. There, at one mean-value k-point, away from Γ, VASP relaxed 15 defect structures with PBEsol, and then, with r²SCAN, the best at each charge that the defect held. A relaxation stops, often at its first step in the second functional, once it is predicted to gain under 4 meV more in the first or 8 meV in the second, and that gain is counted. One that runs out of steps may have up to 50 meV left. The size correction (after Kumagai and Oba) uses a static permittivity of 16.7 to 17.5 by axis.", "An electron that might trap itself beside it wasn't sought. Only the nearest neighbours are listed, so longer bonds may be left out. The host's Co may turn high-spin beside a defect, which wasn't sought, so lower states may have been missed.", "The remaining notes are on the crystal's structure and ground state.", "A real form can lie above another if it is made at high pressure or temperature. DFT can also misrank two forms, as r²SCAN puts rutile above anatase, and hcp Co above bcc."], "caution": "Some of these results are doubtful; see the notes after them.", "structure": {"cell": {"a": 5.413, "b": 7.358, "c": 5.131}, "sites": [["Y", "4c", 0.0697, 0.25, 0.4816], ["Co", "4a", 0, 0, 0], ["O", "4c", 0.4739, 0.25, 0.5968], ["O", "8d", 0.2, 0.5488, 0.6945]], "relaxed_in": "r²SCAN", "starting_structure": "a calculated one from the Materials Project"}, "values": {"stable_charges": null, "transition_levels": null, "formation_energy_with_fermi_level_at_valence_band_top_eV": null, "formation_energy_with_fermi_level_in_mid_gap_eV": null}, "ground_state": {"method": "r²SCAN", "program": "our DFT code", "energy_above_hull_meV_per_atom": 14, "magnetic_order": "none"}, "notes_on_the_results": {"notes": ["The band edges are HSE06's, by our DFT code, 3.2 eV apart. Aligned by the mean electrostatic potential, HSE06's valence-band top lies 1.65 eV below r²SCAN's, and its conduction-band bottom 0.54 eV above r²SCAN's, whose gap is 0.98 eV with the supercell's settings. Unless it is said below, a deep level stays put while those edges move, so its depth changes by that edge's shift.", "The defect's levels aren't settled, since at a charge of +1 a run didn't finish or didn't settle.", "The study goes on without counting those runs of the defect, so none of the numbers below is settled. As the Fermi level rises through the gap, the defect's charge goes from +1 to 0. (+1/0) lies 0.43 eV above the valence-band top and 2.74 eV below the conduction-band bottom: its hole traps itself on a single Co (one with 6 O neighbours). That comes from the closed shell's own orbital, counted from the band edge, which avoids the self-interaction that spreads such a carrier. This level moves with that edge, so HSE06's shift is no part of its depth. This study doesn't try the perfect crystal, which may trap a hole as deeply by itself.", "At a charge of 0, it has 6 O at 2.12 Å, where Co had 6 O at 1.91 to 1.94 Å. At a charge of +1 the defect has the trapped hole. 60% of its orbital is on one Co. The Co's 6 bonds to O, of 1.89 to 1.92 Å, shorten by 0.03 Å.", "Formation energy, not settled: 2.45 eV with the Fermi level in mid-gap (2.03 eV at the valence-band top and 2.45 eV at the conduction-band bottom), with chemical potentials, counted from the elements at 0 K, of −8.05 eV for Y and −1.73 eV for Co, in equilibrium with solid Y₂O₃ from the Materials Project and solid Co₃O₄ from the Materials Project. By these energies the crystal can't form from O₂ at 1000 K and 1 bar (−1.10 eV for O), so the growth that needs the least of that gas is taken, whether or not it is the best.", "At a charge of +1 the defect can capture an electron from the conduction-band bottom, which frees 2.74 eV. Its luminescence isn't settled, since its levels aren't, so these numbers are only for information. The atoms then move, by 1.0 amu^½ Å in mass-weighted distance, and give 0.29 eV to phonons, so the emission peaks at 2.45 eV. Of that relaxation, 0.14 eV is the correction for the cell's size, mostly for the ions' polarisation beyond it. The motion and its forces are only those within the cell. By the forces that set off that motion, the phonons' mean energy is 66 meV, and so the Huang–Rhys factor is 4.4. That makes the band 0.32 eV wide at half its height in the cold, and 0.35 eV at 300 K. The two states' parabolas cross 5.2 eV up, which is the classical barrier to capture without light. Any error in HSE06's gap passes into these energies.", "At a charge of +1 at least one starting structure didn't settle, or rearranged the whole cell, and is left out.", "The remaining notes are on the crystal's structure and ground state.", "The crystal lies 14 meV per atom above another structure of this formula, one from our own calculations in space group P2_1/m.", "At its size, the gap in r²SCAN is typically 20 to 40% too narrow, by our tests, and can be under half the real one."], "on_the_method": {"known_error": "This sort of defect wasn't checked systematically, but donors' levels deeper than 0.1 eV were 0.4 eV from measured ones on average, and anion vacancies' 0.6 eV; formation energies were 0.5 eV off for Schottky and Frenkel pairs, nearly all in halides, and a like calculation of neutral oxygen vacancies was 0.8 eV off."}}, "run_times": {"this_property": ["Our DFT code, r²SCAN single point, 2 runs (20 atoms): 9 s (54 k-points) and 15 s (200 k-points) on 4 vCPUs (AMD EPYC).", "Our DFT code, HSE06 single point with band energies (20 atoms, 90 k-points, bands at 4 k-points): 3.4 min on 16 vCPUs (AMD EPYC).", "Our DFT code, r²SCAN single point with band energies (20 atoms, 96 k-points, bands at 4 k-points): 21 s on 4 vCPUs (AMD EPYC).", "Our DFT code, r²SCAN DFPT Γ-point phonons, permittivity and Born charges with their ground state (20 atoms, 120 k-points, further k-points of its own for the field's response): 3.2 min on 16 vCPUs (AMD EPYC).", "pydefect, finite-size charge corrections, 14 runs: 2 to 4 s each on 4 vCPUs (Intel Xeon), summing to 43 s.", "Its runs, timed or not, include those on the perfect crystal, and any on an element, but not those behind its hull of competing phases."]}}